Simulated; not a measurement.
{"formula": "HgZnTe2", "space_group": "Cm", "property": "Pockels effect", "method": {"name": "r²SCAN perturbation theory for χ⁽²⁾, the Raman tensors and the Born charges, and r²SCAN+rVV10 finite displacements for the vibrations at Γ, in a clamped cell at 0 K and at low optical frequency", "program": "The DFT code, with our own scripts for combining those by Veithen, Gonze and Ghosez's formula", "known_error": "The error of these figures isn't known, since our tests against measurement counted no such run."}, "notes": ["If spin–orbit coupling, which this response leaves out, makes the real gap narrower than r²SCAN's is without it, the electrons' response is probably larger, and if it closes or inverts the gap these values don't hold.", "The remaining notes are on the crystal's structure and ground state.", "The ground state's two gaps alone don't show whether spin–orbit coupling has inverted the bands.", "Without spin–orbit coupling, a narrow gap in r²SCAN+rVV10 of a compound of Sb, Te, Hg or Tl can be too wide as well as too narrow.", "With spin–orbit coupling a gap in r²SCAN+rVV10 is usually too narrow, unless the bands are inverted, so it needn't be nearer the real one than the gap without."], "caution": "Some of these results are doubtful; see the notes after them.", "structure": {"cell": {"a": 14.747, "b": 4.436, "c": 7.739, "beta": 99.67}, "sites": [["Hg", "2a", 0, 0, 0], ["Hg", "2a", 0.2449, 0, 0.7335], ["Zn", "2a", 0.4938, 0, 0.4837], ["Zn", "2a", 0.7486, 0, 0.2426], ["Te", "2a", 0.194, 0, 0.0683], ["Te", "2a", 0.4384, 0, 0.7892], ["Te", "2a", 0.6747, 0, 0.5302], ["Te", "2a", 0.9301, 0, 0.3169]], "relaxed_in": "r²SCAN+rVV10", "starting_structure": "a calculated one from the Alexandria database"}, "values": {"largest_r_pm_per_V": null, "largest_n3r_pm_per_V": null, "largest_n3r_over_the_permittivity_along_the_field_pm_per_V": null}, "ground_state": {"method": "r²SCAN+rVV10", "program": "dft", "energy_above_hull_meV_per_atom": 8, "magnetic_order": "none"}, "notes_on_the_results": {"notes": ["This run failed a check, so its figures are only in these notes, as calculated, and aren't given as values. In r²SCAN+rVV10 the least direct gap is only 0.51 eV, under our limit of 0.7 eV, below which a response of third order depends strongly on the gap, and may not be converged.", "The electrons' response keeps r²SCAN's own gap, which is about 0.5 eV on its k-mesh, though a mesh can miss the band edges. The cell is clamped, as above its acoustic resonances, so the part that a piezoelectric strain adds is left out.", "r in pm/V, with its electrons' and its ions' parts in brackets, and x along a, y along b and z normal to both: r₄₂ = +10.7 (+6.98, +3.71), r₁₁ = −10.2 (−8.00, −2.17), r₂₃ = +7.73 (+6.95, +0.77), r₃₁ = +6.11 (+4.84, +1.27), r₅₃ = +5.44 (+4.96, +0.48), r₆₂ = +5.16 (+3.87, +1.29), and the other independent entries are smaller.", "The largest coefficient for any polarisation of the light and direction of the field is 12.8 pm/V, for light polarised at θ = 54° from z and φ = 72° from x, and a field at θ = 70° from z and φ = 76° from x. The clamped permittivity along that field is 16.2.", "Of that coefficient, taken as positive, the electrons give +9.05 pm/V and the ions +3.79. The ions' largest part comes from the vibration at 31 cm⁻¹ (+3.35 pm/V, with its kinetic energy 41% on Te, 35% on Hg and 24% on Zn).", "The electrons' refractive index n at low frequency is 3.199 for light polarised at θ = 72° from z and φ = 0° from x; 3.241 along b; 3.247 at θ = 18° from z and φ = 180° from x (x lies along a, and z is normal to a and b). A field E changes the refractive index n by −n³rE/2.", "The product n³r reaches 435 pm/V, for about the same light and field as r.", "The ratio of n³r to the clamped permittivity along the field reaches 26.9 pm/V, for about the same light and field as r."]}, "run_times": {"this_property": ["r²SCAN DFPT Raman tensors and χ⁽²⁾ with their ground state (8 atoms, 75 k-points, 1,008-point k-mesh for the density and further k-points of its own for the field's response): 36 min on 16 vCPUs (Intel Xeon).", "r²SCAN+rVV10 finite-difference Γ-point phonons with their ground state (8 atoms, 160 k-points): 2.0 min on 16 vCPUs (AMD EPYC).", "r²SCAN DFPT permittivity and Born charges with their ground state (8 atoms, 160 k-points, further k-points of its own for the field's response): 2.3 min on 16 vCPUs (AMD EPYC).", "Together these used 11 vCPU-hours."]}}